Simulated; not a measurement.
{"material": "Ag(111) on ZrN(110) (rock salt structure)", "family": "metal films on conducting carbides and nitrides", "design": {"metal": "Ag(111)", "substrate": "ZrN(110)"}, "interface": "Ag(111) on ZrN(110) (rock salt structure)", "metal_structure": "fcc", "model": "A clean film on a clean face, at 0 K. It is strained to a common cell with at least six of its atoms to a layer, and never to a smaller one or a multiple of that, even where the two lattices match, so it usually meets the face at many different sites. The work of adhesion is the work to part them, or twice the metal's surface energy if that is less. The contact angle follows from it by the Young–Dupré equation.", "method": "r²SCAN+rVV10 with PAW at 450 eV, in the DFT code. The learned potential PET-MAD searched for the face's reconstruction and the film's placing, and DFT relaxed the lowest that it found, with the ceramic's lower half held and the film's outer layers rigid. There is no dipole correction. Each material's crystal and surface energy, and an insulator's band edges, were calculated once beforehand, and aren't among this design's timed runs.", "check_against_measurements": {"summary": "The work of adhesion was compared with published wetting, mostly read at second hand (Samsonov 1980, Xiao 1996, Nicholas 1998, Frage 2002, and others). Nearly all is of liquid drops, whose works were divided by 0.78, the median ratio of the liquids' measured tensions to the calculated surface energies. Only six pairs on these crystals were scored, too few for a verdict. Changes between Ag, Cu, Co and Ni on TiN were 0.89 J/m² off, against 1.68 for predicting none. The one change of substrate was 2.7 J/m² off, against a single doubtful angle for Co on ZrN, so the least change is supported only for a change of metal. On TiN and TiC, Ag, Cu, Co and Sn came out 0.5 to 1.2 J/m² too high. Pairs that reacted in the laboratory or were disputed were left out, though some are allowed here, such as Co on TiC. The angle was not scored, and the height is unchecked. Those six are all on the rock salt structure. Two that were found later, Cu on Mo₂C and Ag on Ti₂SnC, were missed by 0.1 and 0.2 J/m². The second was calculated to wet fully, so its value is just twice silver's surface energy. The other structures are unchecked, as are films of Sb, Bi and compounds.", "properties": {"work of adhesion": {"bar": "missed, with an error in a change of 1.30 J/m² where at most 0.45 was allowed, on 4 independent changes where 8 were needed", "least_change_taken_as_resolved": "1.5 J/m²"}}}, "caution": "Some of these results are doubtful; see the notes after them.", "work_of_adhesion_J_per_m2": 2.28, "work_to_part_J_per_m2": 2.28, "work_to_part_before_sides_relax_J_per_m2": 2.54, "work_to_part_by_PET_MAD_J_per_m2": 1.95, "given_back_as_sides_relax_J_per_m2": {"film": 0.18, "ceramic": 0.08}, "contact_angle_degrees": 33, "metal_surface_energy_J_per_m2": 1.24, "ceramic_surface_energy_mean_of_both_faces_J_per_m2": 3.06, "first_layer_above_highest_ceramic_atom_angstrom": 2.37, "first_layer_to_nearest_ceramic_atom": {"Ag–Zr": {"least_angstrom": 2.96, "mean_angstrom": 3.09, "film_atoms": 10, "film_atoms_near_the_least": 10, "near_means_within_angstrom": 0.35}, "Ag–N": {"least_angstrom": 2.37, "mean_angstrom": 3.12, "film_atoms": 10, "film_atoms_near_the_least": 5, "near_means_within_angstrom": 0.35}}, "in_the_top_angstrom_of_a_cell_of_the_bare_face": "1 N and 1 Zr", "area_angstrom2": 74.1, "film_principal_strains": [0.0629, -0.0311], "angle_as_laid_between_film_shortest_in_plane_bond_and_face_shortest_repeat_degrees": 8.9, "k_mesh": [5, 2, 1], "structure_relaxed_by_PET_MAD": {"cell_angstrom": [[3.237, 4.577, 0.0], [-9.71, 9.154, 0.0], [0.0, 0.0, 28.515]], "elements": ["Zr", "Zr", "Zr", "Zr", "Zr", "N", "N", "N", "N", "N", "Zr", "Zr", "Zr", "Zr", "Zr", "N", "N", "N", "N", "N", "Zr", "Zr", "Zr", "Zr", "Zr", "N", "N", "N", "N", "N", "Zr", "Zr", "Zr", "Zr", "Zr", "N", "N", "N", "N", "N", "Zr", "Zr", "Zr", "Zr", "Zr", "N", "N", "N", "N", "N", "Zr", "Zr", "Zr", "Zr", "Zr", "N", "N", "N", "N", "N", "Ag", "Ag", "Ag", "Ag", "Ag", "Ag", "Ag", "Ag", "Ag", "Ag", "Ag", "Ag", "Ag", "Ag", "Ag", "Ag", "Ag", "Ag", "Ag", "Ag", "Ag", "Ag", "Ag", "Ag", "Ag", "Ag", "Ag", "Ag", "Ag", "Ag", "Ag", "Ag", "Ag", "Ag", "Ag", "Ag", "Ag", "Ag", "Ag", "Ag"], "positions_angstrom": [[-4.854, 11.445, 5.529], [-1.617, 6.868, 5.529], [-4.854, 6.868, 5.529], [1.619, 2.29, 5.529], [-1.617, 2.29, 5.529], [-4.854, 9.155, 5.5], [-1.617, 4.578, 5.5], [-4.854, 4.578, 5.5], [-8.091, 9.155, 5.5], [1.619, 4.578, 5.5], [-6.472, 9.156, 6.931], [-3.235, 4.578, 6.931], [-3.235, 9.156, 6.931], [-9.708, 9.156, 6.931], [0.001, 4.578, 6.931], [-6.472, 11.444, 6.994], [-3.236, 6.867, 6.994], [-6.472, 6.867, 6.994], [0.001, 2.29, 6.994], [0.001, 6.867, 6.994], [-4.855, 11.443, 8.634], [-1.618, 6.866, 8.634], [-4.855, 6.866, 8.634], [1.618, 2.289, 8.634], [-1.618, 2.289, 8.634], [-4.855, 9.154, 8.634], [-1.618, 4.577, 8.634], [-4.855, 4.577, 8.634], [-8.091, 9.154, 8.634], [1.618, 4.577, 8.634], [-6.476, 9.157, 10.29], [-3.239, 4.58, 10.28], [-3.24, 9.158, 10.285], [-0.002, -0.0, 10.288], [-0.001, 4.577, 10.282], [-6.473, 11.443, 10.262], [-3.238, 6.868, 10.255], [-6.475, 6.868, 10.26], [0.003, 2.288, 10.256], [0.001, 6.867, 10.253], [-4.86, 11.444, 11.965], [-1.621, 6.869, 11.947], [-4.859, 6.871, 11.955], [-8.094, 11.441, 11.962], [-1.618, 2.288, 11.95], [-4.858, 9.156, 11.967], [-1.619, 4.577, 11.953], [-4.856, 4.58, 11.956], [-8.093, 9.152, 11.97], [1.618, 4.574, 11.961], [-6.477, 9.151, 13.513], [-3.237, 4.58, 13.48], [-3.238, 9.161, 13.494], [-0.004, 0.0, 13.506], [-0.003, 4.576, 13.485], [-6.476, 11.443, 13.372], [-3.233, 6.866, 13.352], [-6.471, 6.866, 13.369], [-0.003, 2.288, 13.361], [0.001, 6.868, 13.348], [0.019, 6.891, 15.731], [-1.608, 4.608, 16.04], [-4.798, 4.581, 16.036], [-3.193, 6.875, 15.733], [-4.819, 9.142, 16.04], [-8.122, 9.14, 16.052], [-3.203, 11.431, 15.799], [-6.511, 11.435, 15.813], [-0.037, 2.297, 15.78], [1.564, 4.592, 16.033], [1.427, 6.579, 18.212], [-0.126, 4.246, 18.357], [-3.164, 4.653, 18.363], [-1.532, 6.938, 18.179], [-4.445, 7.306, 18.236], [-7.264, 7.829, 18.338], [-2.955, 9.681, 18.34], [-5.815, 10.229, 18.349], [-8.622, 10.761, 18.295], [-6.863, 12.958, 18.332], [-0.542, 0.885, 20.662], [1.076, 3.174, 20.662], [-1.837, 3.631, 20.662], [-0.219, 5.92, 20.662], [-3.132, 6.378, 20.662], [-6.044, 6.835, 20.662], [-1.513, 8.666, 20.662], [-4.426, 9.124, 20.662], [-7.339, 9.582, 20.662], [-5.721, 11.87, 20.662], [-0.111, 7.598, 23.015], [-1.729, 5.31, 23.015], [-4.642, 5.767, 23.015], [-3.024, 8.056, 23.015], [-5.937, 8.514, 23.015], [-8.849, 8.971, 23.015], [-4.318, 10.802, 23.015], [-7.231, 11.26, 23.015], [-0.434, 2.563, 23.015], [1.184, 4.852, 23.015]]}, "structure_relaxed_by_DFT": {"cell_angstrom": [[3.237, 4.577, 0.0], [-9.71, 9.154, 0.0], [0.0, 0.0, 28.515]], "elements": ["Zr", "Zr", "Zr", "Zr", "Zr", "N", "N", "N", "N", "N", "Zr", "Zr", "Zr", "Zr", "Zr", "N", "N", "N", "N", "N", "Zr", "Zr", "Zr", "Zr", "Zr", "N", "N", "N", "N", "N", "Zr", "Zr", "Zr", "Zr", "Zr", "N", "N", "N", "N", "N", "Zr", "Zr", "Zr", "Zr", "Zr", "N", "N", "N", "N", "N", "Zr", "Zr", "Zr", "Zr", "Zr", "N", "N", "N", "N", "N", "Ag", "Ag", "Ag", "Ag", "Ag", "Ag", "Ag", "Ag", "Ag", "Ag", "Ag", "Ag", "Ag", "Ag", "Ag", "Ag", "Ag", "Ag", "Ag", "Ag", "Ag", "Ag", "Ag", "Ag", "Ag", "Ag", "Ag", "Ag", "Ag", "Ag", "Ag", "Ag", "Ag", "Ag", "Ag", "Ag", "Ag", "Ag", "Ag", "Ag"], "positions_angstrom": [[-4.854, 11.445, 5.529], [-1.617, 6.868, 5.529], [-4.854, 6.868, 5.529], [1.619, 2.29, 5.529], [-1.617, 2.29, 5.529], [-4.854, 9.155, 5.5], [-1.617, 4.578, 5.5], [-4.854, 4.578, 5.5], [-8.091, 9.155, 5.5], [1.619, 4.578, 5.5], [-6.472, 9.156, 6.931], [-3.235, 4.578, 6.931], [-3.235, 9.156, 6.931], [-9.708, 9.156, 6.931], [0.001, 4.578, 6.931], [-6.472, 11.444, 6.994], [-3.236, 6.867, 6.994], [-6.472, 6.867, 6.994], [0.001, 2.29, 6.994], [0.001, 6.867, 6.994], [-4.855, 11.443, 8.634], [-1.618, 6.866, 8.634], [-4.855, 6.866, 8.634], [1.618, 2.289, 8.634], [-1.618, 2.289, 8.634], [-4.855, 9.154, 8.634], [-1.618, 4.577, 8.634], [-4.855, 4.577, 8.634], [-8.091, 9.154, 8.634], [1.618, 4.577, 8.634], [-6.473, 9.154, 10.294], [-3.236, 4.577, 10.284], [-3.237, 9.155, 10.288], [0.001, -0.003, 10.291], [0.001, 4.574, 10.286], [-6.472, 11.441, 10.249], [-3.238, 6.866, 10.243], [-6.474, 6.866, 10.248], [0.002, 2.286, 10.245], [0.001, 6.864, 10.242], [-4.855, 11.441, 11.942], [-1.616, 6.866, 11.924], [-4.854, 6.868, 11.932], [-8.09, 11.439, 11.937], [-1.616, 2.285, 11.926], [-4.855, 9.155, 11.92], [-1.616, 4.576, 11.905], [-4.854, 4.578, 11.909], [-8.091, 9.152, 11.922], [1.62, 4.573, 11.913], [-6.472, 9.15, 13.491], [-3.233, 4.576, 13.461], [-3.232, 9.156, 13.474], [-0.002, -0.003, 13.483], [-0.0, 4.574, 13.466], [-6.474, 11.439, 13.352], [-3.231, 6.866, 13.333], [-6.469, 6.866, 13.349], [-0.002, 2.284, 13.341], [0.001, 6.865, 13.329], [0.012, 6.875, 15.696], [-1.617, 4.591, 15.993], [-4.784, 4.578, 15.987], [-3.171, 6.873, 15.701], [-4.802, 9.137, 15.998], [-8.136, 9.127, 16.01], [-3.184, 11.429, 15.763], [-6.524, 11.418, 15.776], [-0.055, 2.285, 15.738], [1.556, 4.577, 15.994], [1.436, 6.582, 18.14], [-0.129, 4.251, 18.271], [-3.174, 4.65, 18.28], [-1.537, 6.928, 18.111], [-4.457, 7.296, 18.169], [-7.27, 7.827, 18.261], [-2.96, 9.677, 18.25], [-5.813, 10.225, 18.267], [-8.61, 10.766, 18.215], [-6.856, 12.962, 18.251], [-0.548, 0.891, 20.533], [1.07, 3.179, 20.533], [-1.843, 3.637, 20.533], [-0.225, 5.926, 20.533], [-3.138, 6.383, 20.533], [-6.05, 6.841, 20.533], [-1.519, 8.672, 20.533], [-4.432, 9.13, 20.533], [-7.345, 9.587, 20.533], [-5.727, 11.876, 20.533], [-0.117, 7.604, 22.886], [-1.735, 5.315, 22.886], [-4.648, 5.773, 22.886], [-3.03, 8.061, 22.886], [-5.942, 8.519, 22.886], [-8.855, 8.977, 22.886], [-4.324, 10.808, 22.886], [-7.237, 11.265, 22.886], [-0.44, 2.569, 22.886], [1.178, 4.857, 22.886]]}, "notes_on_the_results": {"warnings": ["The first layer's atoms have moved sideways against one another by 0.8 Å in rms, so that layer has turned or rearranged under the rest of the film, and the results are for that structure. In PET-MAD this placing takes 1.95 J/m² to part, against a median of 1.95 for all 16."]}, "run_times": ["search of a film's placings with PET-MAD (100 atoms): 72 s on 16 vCPUs (AMD EPYC).", "r²SCAN+rVV10 relaxation of a slab, 5 runs (40 to 100 atoms): 59 to 846 s each on 16 vCPUs (Intel Xeon)."]}